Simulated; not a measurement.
{"title": "A matched pair for the selective deposition of Ru: Ru(chd)(CO)₃, with pyridine as the inhibitor, on TiN(100) and on Si₃N₄", "precursor": "Ru(chd)(CO)₃ [tricarbonyl(1,3-cyclohexadiene)ruthenium]", "inhibitor": "pyridine", "co-reactant": "H₂ [hydrogen]", "series": ["Selective deposition: each precursor, after pyridine, on two surfaces. The first is bare TiN(100), and the second is amorphous Si₃N₄ with 4.3 NH₂ and 4.3 NH per nm²", "Selective deposition: Ru(chd)(CO)₃ [tricarbonyl(1,3-cyclohexadiene)ruthenium], after each inhibitor, on two surfaces. The first is bare TiN(100), and the second is amorphous Si₃N₄ with 4.3 NH₂ and 4.3 NH per nm²"], "method": "Plane-wave PAW DFT, on periodic slabs. Learned potentials quenched any glass and proposed the poses and paths, and r²SCAN+rVV10 refined the lowest, so it gives the structures, bond lengths and charges. The other functionals' energies are single points on those structures, with hybrids only where the slab has a gap. A lower pose or path may exist, and only a few sorts of first reaction were searched. On a layer those were up to three sorts at what is left of the surface, and one attack on the inhibitor.", "known_errors": "Such calculations failed our test of whether they predict a measured selectivity. A kinetic rule, which we fixed beforehand, turned their energies into a call of growth on one surface, on the other, or with no selectivity. It was right for 22 of 50 published cases (44%), where always saying “no selectivity” is right for 25. Of the 25 selective cases it got 6 and had 3 backwards, and it called 9 of the other 25 selective. Where all the functionals agreed it was right for 19 of 38. On 24 further cases it got 11, as does that same guess. This tests the slabs, the energies and that rule together, and says nothing of any one energy's accuracy. The simpler comparisons of rates that are given here weren't tested themselves, and neither they nor the methods' agreement should be read as a forecast of whether or where a film grows. Each surface is one small, ideal patch, which is taken to stay as it is. A rate is that of the most reactive site that was found, however scarce, so a face with few such sites can seem as reactive as one with many. Steps, grain boundaries, dirt, later reactions, the precursor's decomposition in the gas and the growth of nuclei are left out, so a ratio of first steps' rates isn't a film's selectivity. This method's transition states missed our check against measurements: r²SCAN+rVV10 put 18 of 19, mostly of small molecules on silicon and metals, lower against the gas than experiments do, and was off by 0.38 eV on average (76% of their mean size, or 3.7 decades in a rate at 250 °C), and rev-vdW-DF2 by 0.30 eV (59%). A second check judged r²SCAN+rVV10's mean errors by pass marks that we fixed beforehand. Its measurements are mostly of small molecules, and its desorptions mostly of weakly bound ones, near 200 K. The 55 free-energy barriers to desorption from metals were 22% off, mostly too high, which passes, but is no better than guessing one value for all (rev-vdW-DF2 was 30% off, mostly too low, and misses). Without Au and Ag r²SCAN+rVV10's error is 32%, which would miss. The 31 on bare oxides and graphite were 18% off, which passes (rev-vdW-DF2 was 29% off, and misses). The 20 prefactors of desorption were 1.5 decades off, mostly too high, which only just passes, but is no better than guessing one value for all. The 16 free-energy barriers to a first reaction on metals were 26% off, mostly too low, which misses (rev-vdW-DF2 was 26% off, mostly too low, and misses). The 14 free-energy barriers to a layer's decomposition on metals were 51% off, mostly too high, which misses, and is no better than guessing one value for all (rev-vdW-DF2 was 50% off, and misses). The worst was four times too high, in a perfect layer that left its fragments no free site, and 3 more layers gave no value. The 10 chances that a precursor reacts at a collision were 4.2 decades off, too high in 8, which misses, and is no better than guessing one value for all (rev-vdW-DF2 was 4.0 decades off, too high in 8, and misses). About half of those references are our estimates from the dose that saturates a face, whereas the calculation is for its best site. The 12 chances that H₂ or CH₄ reacts at a collision with a metal were 1.6 decades off, too high in 12, which passes (rev-vdW-DF2 was 1.0 decades off, too high in 10, and passes). The 43 full layers' densities were 27% off, which misses. On metals the outcome was right for 42 of 43 molecules that react on heating, and 18 of 27 that leave whole, which misses. Another 5 of its slowest cases hadn't ended. No rate was checked for a precursor of Mo, Ru or Hf, on a native oxide, or for any precursor on a layer. The Si₃N₄ slab isn't in its lowest form. The values here count from the slab as it was prepared, unless they say otherwise.", "definitions": "Energies are electronic ones, in eV, with no zero-point term. A binding energy, a top and a reaction energy count from the surface and the molecule apart, and are negative where they lie lower. A reaction's top is its highest saddle, or what stands in for one, and its products may lie higher still. Its barrier is that top above the whole molecule's bound state, as it's given. No barrier was searched between that state and the gas or a path's start, so the desorption barrier is taken as the binding's size. A reaction's values are those of the site where its path was followed, and its product may lie lower at another. A table of the fastest reaction's rates takes each method's own fastest at each temperature. But on a layer each reaction's way in from the gas was followed too, and gives the top where it's the harder step. A layer's loss counts from the intact layer, with any co-reactant apart. It's that of one of the better-held molecules, so a weaker one may go sooner, and the last ones later. A method that has no value for it is given r²SCAN+rVV10's in the fates. Those and the uptakes are a freshly dosed layer's, before any co-reactant. A star marks what is bound to the surface, and ·H a molecule or ligand that has taken up a hydrogen.", "rates": {"about": "Rates are by transition-state theory, from each named method's energies on r²SCAN+rVV10's structures, with a value for each temperature. The spread is the range of the methods' logarithms. rev-vdW-DF2 and optB88-vdW are close kin, so their agreement shows little. Gases are ideal, with their translation, rigid rotation, symmetry number and spin. Calculated vibrations are r²SCAN+rVV10's harmonic ones, of the whole molecule and of the surface's light atoms that it engages. A small imaginary one counts as real, and any under 50 cm⁻¹ is raised to that. Estimated vibrations come from a rule of ours, which turns a gas's rigid motions into soft vibrations and is fitted to calculated ones, so their prefactors are only typical ones. On 919 calculated states, most of them outside that fit, it misses the free energy's thermal part by 12% on average (about 13-fold in a rate at 280 °C), and by far more with bulky ligands, so it's shifted to match a like calculated state where there is one. For a bulky precursor that is bonded or reacting on an insulator's layer, that shift instead comes from fits of ours to how tightly its structure is held, made on about 4,000 calculated states. With each face left out in turn, they miss those states' thermal part by 5% on average (about threefold in a rate at 250 °C). They're less sure in the most crowded states, and at a top that is no saddle. On a conductor's layer the same fits are used, and are less sure, since they were made on insulators. They're corrected there by half of their mean miss on the clean face, for that precursor or else for others. Every site is taken to cover 0.2 nm², to match the calculated one, to ignore its neighbours and to trap each molecule that strikes it while it's empty. Desorption follows from that by detailed balance. “At once” marks a constant over kT/h, about 10¹³ s⁻¹, where this theory fails and no spread is given. A reaction's rate is how fast an unreacted site is converted for good, if that were its only reaction. A product can fall back until its by-product leaves, or until a further step uses it up, which is assumed to take a second. Only the time that a site spends unreacted is counted, so a rate can exceed that step's. A layer's group that leaves as a molecule counts as lost only once it's in the gas. An H atom that splits off an arriving molecule on a metal is assumed not to return. The rate includes the wait for a molecule, so it can't exceed the collisions, and methods that all reach that limit may still differ on the barrier. Tunnelling, other conformers and a weakly bound molecule's free gliding are left out, so the spread isn't the whole error. These are single steps on an ideal face, and not rates of growth.", "celsius": [150, 250, 350], "pressures_Pa": {"precursor": 10, "inhibitor": 100, "co-reactant": 100}}, "surfaces": {"TiN(100)": {"is": "bare TiN(100)", "work_function_eV": {"r²SCAN+rVV10": 2.79}}, "Si₃N₄": {"is": "amorphous Si₃N₄ with 4.3 NH₂ and 4.3 NH per nm²", "note": "This is one patch of 1.2 nm² of one glass, whose sites differ from each other and from other patches'. Its top has tetrahedra that share an edge, which may be unusually reactive.", "slab's_band_edges_from_the_vacuum_eV": {"r²SCAN+rVV10": {"highest_filled": -4.53, "lowest_empty": -0.76}, "HSE06-D3(BJ)": {"highest_filled": -5.15, "lowest_empty": -0.75}}}}, "precursor_on_the_clean_surfaces": {"Si₃N₄": {"whole_molecule": {"held_by": "no bond or hydrogen bond, going by distances", "shortest_distances_Å": {"its H to the face's Si": 2.97}, "bader_charge_of_the_bound_molecule_e": -0.03, "binding_energy_eV": {"r²SCAN+rVV10": -0.8, "rev-vdW-DF2": -0.69, "optB88-vdW": -0.92, "HSE06-D3(BJ)": -0.9, "ωB97M-V": -0.86, "spread": "0.23 eV (29%)"}, "vibrations": "calculated", "desorption": {"log10_prefactor_per_second_at_250_C": 17.8, "log10_rate_constant_per_second": {"r²SCAN+rVV10": [9.5, 11.1, 12.2], "rev-vdW-DF2": [10.8, 12.2, 13.0], "optB88-vdW": [8.1, 10.0, 11.2], "HSE06-D3(BJ)": [8.3, 10.1, 11.3], "ωB97M-V": [8.7, 10.5, 11.6], "spread": [2.7, 2.2, 1.8]}}}, "fastest_reaction_by_r²SCAN+rVV10_at_250_C": {"equation": "Ru(chd)(CO)₃ → Ru(chd)(CO)₂* + CO", "sort": "loss of its CO to the gas", "lengths_at_its_top_Å": {"Ru–C, parting": 2.69, "Ru–N, forming": 2.78}, "reaction_energy_with_the_by_product_in_the_gas_eV": {"r²SCAN+rVV10": 0.45, "rev-vdW-DF2": 0.5, "optB88-vdW": 0.3, "HSE06-D3(BJ)": 0.29, "ωB97M-V": 0.18, "spread": "0.32 eV (71%)"}, "desorption_barrier_of_the_by_product_eV": {"r²SCAN+rVV10": 0.2, "rev-vdW-DF2": 0.19, "optB88-vdW": 0.23, "HSE06-D3(BJ)": 0.21, "ωB97M-V": 0.19, "spread": "0.04 eV (20%)"}, "vibrations": "calculated", "log10_prefactor_per_second_at_250_C": 13.2}, "other_reactions": [{"equation": "Ru(chd)(CO)₃ → RuC₉H₈O₃(NH₂)*, with what it took from the face in brackets"}, {"equation": "N–H* + Ru(chd)(CO)₃ → N–Ru(CO)₃(chd·H)*", "notes_on_the_results": {"doubts": ["At 250 °C its product mostly falls back.", "A path with a saddle 1.22 eV lower was passed over, for its poorer product or its other stages."]}}]}}, "inhibitor_on_the_clean_surfaces": {"TiN(100)": {"whole_molecule": {"held_by": "1 bond between its N and the face's Ti and 1 bond between its C and the face's Ti", "shortest_distances_Å": {"its N to the face's Ti": 2.06, "its C to the face's Ti": 2.26}, "its_most_stretched_bond": "C–C, by 6%", "bader_charge_of_the_bound_molecule_e": -1.06, "binding_energy_eV": {"r²SCAN+rVV10": -1.34, "rev-vdW-DF2": -0.94, "optB88-vdW": -1.07, "spread": "0.40 eV (30%)"}, "vibrations": "calculated", "desorption": {"log10_prefactor_per_second_at_250_C": 18.2, "log10_rate_constant_per_second": {"r²SCAN+rVV10": [2.6, 5.6, 7.6], "rev-vdW-DF2": [7.4, 9.5, 10.9], "optB88-vdW": [5.8, 8.2, 9.8], "spread": [4.8, 3.9, 3.3]}}}, "fastest_reaction_by_r²SCAN+rVV10_at_250_C": {"equation": "pyridine → C₅H₄N* + H*, by C–H scission, on the face's metal atoms", "doubts": ["Some of these results are doubtful; see the notes after them."], "sort": "scission of one of its C–H bonds on the face's metal atoms", "lengths_at_its_top_Å": {"C–H, parting": 1.75}, "bader_charge_of_the_gas's_atoms_at_its_end_e": -1.12, "reaction_energy_eV": {"r²SCAN+rVV10": -0.69, "rev-vdW-DF2": -0.35, "optB88-vdW": -0.56, "spread": "0.34 eV (49%)"}, "vibrations": "calculated", "log10_prefactor_per_second_at_250_C": 14.2, "notes_on_the_results": {"doubts": ["By r²SCAN+rVV10 at 250 °C its H could return within a second, so its rate holds only if that H is carried off."]}}, "other_reactions": [{"equation": "pyridine → C₅H₄N* + H*, by C–H scission, with the H going to the face's N", "r²SCAN+rVV10": {"reaction_energy_eV": -0.17}, "notes_on_the_results": {"doubts": ["At 250 °C its product mostly falls back."]}}]}, "Si₃N₄": {"whole_molecule": {"held_by": "1 bond between its N and the face's Si", "shortest_distances_Å": {"its N to the face's Si": 2.22}, "bader_charge_of_the_bound_molecule_e": 0.0, "binding_energy_eV": {"r²SCAN+rVV10": -0.68, "rev-vdW-DF2": -0.63, "optB88-vdW": -0.75, "HSE06-D3(BJ)": -0.72, "ωB97M-V": -0.72, "spread": "0.12 eV (18%)"}, "vibrations": "calculated", "desorption": {"log10_prefactor_per_second_at_250_C": 17.0, "log10_rate_constant_per_second": {"r²SCAN+rVV10": [10.3, 11.6, 12.4], "rev-vdW-DF2": [10.9, 12.1, 12.9], "optB88-vdW": [9.5, 10.9, 11.9], "HSE06-D3(BJ)": [9.8, 11.2, 12.1], "ωB97M-V": [9.8, 11.2, 12.1], "spread": [1.4, 1.2, 1.0]}}}, "reactions": "None was found, of the sorts that are searched."}}, "inhibitor_layers": {"TiN(100)": {"form": "a layer of C₅H₄N from pyridine, held by C–Ti and N–Ti bonds (pyridine → C₅H₄N* + ½ H₂)", "doubts": ["Some of these results are doubtful; see the notes after them."], "molecules_in_the_cell": 8, "molecules_per_nm2": 4.5, "height_Å": 5.4, "bonds_to_the_face": {"C–Ti": {"for_each_molecule": 1.0, "mean_Å": 2.22}, "N–Ti": {"for_each_molecule": 1.0, "mean_Å": 2.19}}, "share_of_the_face_hidden_from_above": 0.89, "widest_opening_from_above_Å": 1.6, "widest_opening_with_one_missing_Å": 2.1, "energy_of_adding_the_first_eV": {"r²SCAN+rVV10": -0.8, "rev-vdW-DF2": -0.61, "optB88-vdW": -0.74, "spread": "0.19 eV (24%)"}, "loss_by_H₂": {"equation": "C₅H₄N* + H₂ → pyridine + H*", "reaction_energy_with_the_by_product_in_the_gas_eV": {"r²SCAN+rVV10": 0.79, "rev-vdW-DF2": 0.69, "optB88-vdW": 0.88, "spread": "0.19 eV (24%)"}, "vibrations": "calculated", "log10_rate_per_molecule_per_second": {"r²SCAN+rVV10": [-2.2, -1.1, -0.3], "rev-vdW-DF2": [-2.5, -1.3, -0.6], "optB88-vdW": [-3.0, -1.7, -0.9], "spread": [0.8, 0.6, 0.6]}}, "notes_on_the_results": {"doubts": ["The program warned of the cell with 1 molecule (density in vacuum).", "The program warned of the cell with 2 molecules (density in vacuum).", "The program warned of the cell with 3 molecules (density in vacuum).", "The program warned of the cell with 4 molecules (density in vacuum).", "The program warned of the cell with 5 molecules (density in vacuum).", "The program warned of the cell with 6 molecules (density in vacuum).", "The program warned of the cell with 7 molecules (density in vacuum).", "The program warned of the cell with 8 molecules (density in vacuum).", "The program warned of the cell with 9 molecules (density in vacuum).", "The program warned of the layer with a hole (density in vacuum)."]}}, "Si₃N₄": {"no_layer": "No layer was built, since by r²SCAN+rVV10 the whole molecule leaves within a second even at 100 °C, and no reaction that was found would leave a lasting product within an hour at 1 kPa and up to 400 °C."}}, "precursor_on_a_full_layer": {"TiN(100)": {"cell": "1.78 nm², with 240 atoms in the slab and its layer, 2×2 k-points and a cutoff of 540 eV", "not_searched": ["The clean face's reaction Ru(chd)(CO)₃ → C₉H₇O₃Ru* + H*, by C–H scission, with the H going to the face's N wasn't searched here.", "The clean face's reaction Ru(chd)(CO)₃ → RuC₉H₈O₃*, with new covalent bonds wasn't searched here."], "whole_molecule": {"held_by": "no bond or hydrogen bond, going by distances", "shortest_distances_Å": {"its H to an inhibitor's H": 2.17}, "height_of_its_Ru_above_the_undisturbed_layer's_highest_heavy_atom_Å": 3.8, "bader_charge_of_the_bound_molecule_e": -0.02, "binding_energy_eV": {"r²SCAN+rVV10": -0.54, "rev-vdW-DF2": -0.46, "optB88-vdW": -0.67, "spread": "0.21 eV (39%)"}, "vibrations": "estimated", "desorption": {"log10_rate_constant_per_second": {"r²SCAN+rVV10": [12.9, "at once", "at once"], "rev-vdW-DF2": ["at once", "at once", "at once"], "optB88-vdW": [11.4, 12.7, "at once"]}}}}}, "precursor_on_a_layer_with_one_molecule_missing": {"TiN(100)": {"cell": "1.78 nm², with 230 atoms in the slab and its layer, 2×2 k-points and a cutoff of 540 eV", "not_searched": ["The clean face's reaction Ru(chd)(CO)₃ → C₉H₇O₃Ru* + H*, by C–H scission, with the H going to the face's N wasn't searched here.", "The clean face's reaction Ru(chd)(CO)₃ → RuC₉H₈O₃*, with new covalent bonds wasn't searched here.", "The products of scission of one of its C–H bonds on the face's metal atoms didn't keep their bonds as DFT relaxed them."], "whole_molecule": {"held_by": "no bond or hydrogen bond, going by distances", "shortest_distances_Å": {"its O to the face's Ti": 2.6}, "height_of_its_Ru_above_the_undisturbed_layer's_highest_heavy_atom_Å": 0.9, "bader_charge_of_the_bound_molecule_e": -0.06, "binding_energy_eV": {"r²SCAN+rVV10": -0.57, "rev-vdW-DF2": -0.33, "optB88-vdW": -0.67, "spread": "0.34 eV (60%)"}, "vibrations": "estimated", "desorption": {"log10_rate_constant_per_second": {"r²SCAN+rVV10": [12.6, "at once", "at once"], "rev-vdW-DF2": ["at once", "at once", "at once"], "optB88-vdW": [11.3, 12.6, "at once"]}}}, "fastest_reaction_by_r²SCAN+rVV10_at_250_C": {"equation": "Ru(chd)(CO)₃ → Ru(chd)(CO)₂* + CO*", "doubts": ["Some of these results are doubtful; see the notes after them."], "sort": "scission of its Ru–CO bond", "lengths_at_its_top_Å": {"Ru–C, parting": 2.87}, "reaction_energy_eV": {"r²SCAN+rVV10": 0.17, "rev-vdW-DF2": 0.34, "optB88-vdW": 0.03, "spread": "0.31 eV (182%)"}, "vibrations": "estimated", "log10_prefactor_per_second_at_250_C": 11.3, "notes_on_the_results": {"doubts": ["By r²SCAN+rVV10 at 250 °C its product mostly falls back, so its rate rests on the assumed further step, and would be higher if that is quicker, as when its parts move apart on the metal or one of them desorbs."]}}, "other_reactions": [{"doubts": ["Some of these results are doubtful; see the notes after them."], "r²SCAN+rVV10": {"reaction_energy_with_the_by_product_in_the_gas_eV": 0.91}, "notes_on_the_results": {"doubts": ["Its top is a constrained structure, and no saddle.", "Its top is a structure with its reacting bonds held near the proposed lengths, since DFT's own scan from there met no smooth crest (a tenth of such scans rose by over 0.2 eV and then fell).", "Other bonds changed too, or an inhibitor was pushed up, and the energies include that."]}}]}}, "comparison": {"about": "These are calculated steps on ideal slabs, and no forecast of whether or where a film grows, even where the methods agree. A rule that we built on such steps called 22 of 50 published cases of selective deposition rightly (44%), where always saying “no selectivity” gets 25. What follows comes from the same states as the rates above. The precursor's uptake is how often an empty site gains it for at least a second. Where the bound molecule stays that long, every collision is assumed to count, less any that a calculated saddle before that state turns back. Otherwise it's the collisions times the chance of its likeliest reaction that leaves its central atom there. It has a range where a product can fall back or carry that atom off, or where the whole molecule, if it ignored its neighbours, would fill most sites but leaves within a second, as the further step that uses that state up takes a second or no time. Where r²SCAN+rVV10 has a by-product leave within that second, its calculated exit is the further step, and gives no range. By our own criterion the inhibitor stays where a lone molecule takes the layer's form within 100 s at 100 Pa, and then can't return to the gas within a second. A form that loses an H to a metal, or an acidic one to a bare metallic nitride's N or a metal's adsorbed O (whose hop to the metal is assumed), stays instead unless it's over 0.2 eV uphill in free energy, with that H adsorbed or gone as H₂ at 0.1 Pa, and always where we lack the H's energy. The layer is then taken to be complete, unless heat removes one of its molecules, or takes one over the top of a scission on a metal (other than a β hydrogen's), within a second, which may only thin it, and the precursor then has no rate. Nor has it where a form that wouldn't last crosses such a top, or loses one of two fragments other than H, sooner than it returns to the gas. Otherwise, where no form stays the surface is taken to be clean, though a few molecules may still break there, and where only another form does, whose layer wasn't calculated, the precursor has no rate. A layer is full by our own cut-off on what a further molecule gains, and a missing molecule's site is as it was before the inhibitor came. Further bonds, cross-links and reactions of a molecule's leftover ligands are left out, and only a few sorts of loss were searched. A form that has given off a by-product is assumed not to return, though on a hydroxylated oxide it might, by taking a neighbouring OH's proton.", "the_inhibitor's_fate": {"TiN(100)": {"note": "These leave out its decomposition, which has no calculated rate.", "r²SCAN+rVV10": ["stays unless it decomposes", "stays unless it decomposes", "stays unless it decomposes"], "rev-vdW-DF2": ["stays unless it decomposes", "stays unless it decomposes", "stays but may not fill its layer"], "optB88-vdW": ["stays unless it decomposes", "stays unless it decomposes", "stays unless it decomposes"]}, "Si₃N₄": {"r²SCAN+rVV10": ["doesn't stay", "doesn't stay", "doesn't stay"], "rev-vdW-DF2": ["doesn't stay", "doesn't stay", "doesn't stay"], "optB88-vdW": ["doesn't stay", "doesn't stay", "doesn't stay"], "HSE06-D3(BJ)": ["doesn't stay", "doesn't stay", "doesn't stay"], "ωB97M-V": ["doesn't stay", "doesn't stay", "doesn't stay"]}}, "log10_of_the_precursor's_uptake_on_TiN(100)_over_that_on_Si₃N₄": {"without the inhibitor": {"r²SCAN+rVV10": [14.9, "11.8 to 13.5", "9.8 to 11.9"], "rev-vdW-DF2": ["9.7 to 14.7", "7.6 to 11.5", "6.2 to 9.3"], "optB88-vdW": ["10.3 to 13.2", "8.1 to 11.3", "6.6 to 9.5"], "spread": [5.2, 4.2, 3.6]}}, "at_250_C": {"the inhibitor": "By r²SCAN+rVV10, on TiN(100) the inhibitor stays unless it decomposes, and on Si₃N₄ it doesn't stay. On TiN(100) the layer's form lasts only if the H that it loses is carried off. On TiN(100) H₂ removes a better-held molecule of the layer in about 10^1 s (C₅H₄N* + H₂ → pyridine + H*, +0.8 eV). What that leaves can differ from the calculated gap. On TiN(100) no rate is given for the layer's loss by heat.", "without the inhibitor": "By r²SCAN+rVV10, on TiN(100) the precursor is taken up by reacting (Ru(chd)(CO)₃ → C₉H₇O₃Ru* + H*, by C–H scission, on the face's metal atoms), at about 10^2 s⁻¹, or at about 10^4 s⁻¹ if the product of another path (Ru(chd)(CO)₃ → Ru(chd)(CO)₂* + CO*), which can fall back, is used up at once. On TiN(100) part of that reaction's way has no calculated top, so the rate may be too high. On TiN(100) that holds only if the H that it loses doesn't return. On Si₃N₄ the precursor is taken up by reacting (Ru(chd)(CO)₃ → Ru(chd)(CO)₂* + CO), at about 10^-9 s⁻¹. Its calculated uptake is at least tenfold faster on TiN(100) by all 3 methods."}}, "run_times": {"about": "Measured hours of all the calculations that this pair draws on, most of which other records share. A card is a GPU.", "programs": ["dft", "dft", "PET-MAD-S 1.6.0", "simple-dftd3 1.7"], "r²SCAN+rVV10": {"core_hours": 1770.65, "card_hours": 1.07}, "rev-vdW-DF2": {"core_hours": 171.92}, "optB88-vdW": {"core_hours": 236.3}, "HSE06-D3(BJ)": {"core_hours": 0.08, "card_hours": 0.07}, "ωB97M-V": {"core_hours": 0.19, "card_hours": 0.11}, "searches, and other runs": {"core_hours": 682.53, "card_hours": 0.25}}}